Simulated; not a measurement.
{"fragment": "cyclo[CH2CH2CH2CH2CH2CH2CH2CH2]", "formula": "C8H16", "face": "Ir(111)", "about": "Part of a network of reactions for the thermal atomic layer deposition of Ir on itself. The slab was cut from the crystal at rev-vdW-DF2's lattice (a = 3.859 Å), and is 11.1 Å thick, with its lowest 67% of atoms held. In rev-vdW-DF2's tests of this slab with Cl, CO and an adatom, a finer k-mesh than the energies' moved an energy of adsorption by up to 0.02 eV (1.0%), a wider cell (where the site was the same) by 0.05 eV (2.3%), and more held layers by 0.06 eV (2.9%), where the percentages are of those energies' mean size.", "method": "Plane-wave PAW DFT. rev-vdW-DF2 made the structures and vibrations, from starts that learned potentials proposed, and r²SCAN+rVV10, optB88-vdW and RPBE are single points on those structures. optB88-vdW is close kin to rev-vdW-DF2, so their agreement shows little, and RPBE has no dispersion, so it binds large fragments too weakly. A star marks what is adsorbed. Each fragment is alone in its cell on a clean face, where a film that grows is crowded and rough. Energies are electronic, with no zero-point energy unless they say so. The slab is Ir96, with its lowest 64 atoms held, in a cell of 1.03 nm² by 30 Å, with a dipole correction. Its k-mesh is 2×2 shifted for structures and 3×3 shifted for energies, which are extrapolated from a Gaussian smearing of 0.2 eV. Each energy had a search for lower electronic states. rev-vdW-DF2's also tested for a magnet, and the other methods have spin only where it found one. Free molecules and solids were relaxed in rev-vdW-DF2 too, in cells and meshes of their own, and each method has one cutoff for them and the slab. Atoms count as bonded within 1.22 times the sum of their covalent radii plus 0.1 Å, and hollows of different stacking aren't told apart. Wavenumbers are with the slab held still, so by the reduced mass the stretch of a bond to one of its atoms is too low, by up to about half where that atom is much the lighter.", "search": "The learned potential PET-MAD relaxed 64 starts, which were made by docking it at random sites. It then tried 32 changes to the lowest. Another learned potential relaxed 96 more starts. DFT relaxed 4 of the proposed structures.", "known_errors": ["Against 9 binding energies of H, O and small molecules on Ru, Rh and Ir, derived from measurements, the mean absolute error was 0.33 eV (29% of the mean size) in rev-vdW-DF2, 0.49 (43%) in r²SCAN+rVV10, 0.33 (29%) in optB88-vdW and 0.29 (25%) in RPBE. In rev-vdW-DF2, all of them were too strong. RPBE's error is mostly that of NH₃ and two alkanes, which it binds too weakly or not at all. In rev-vdW-DF2, 7 differences between them of over 0.2 eV (0.61 on average) were 25% off, and 100% had the right sign. So rev-vdW-DF2 missed our pass mark (0.2 eV and 25%, with differences under 50% off and 85% right in sign). Trends between faces are barely tested. No measured case had a halogen, a precursor or a large ligand, or was on Mo or a compound.", "A random 75 early fragments were searched again, about three times as hard and from another seed. In rev-vdW-DF2 that found a state over 0.1 eV lower (3% of a mean formation energy) in 6 of them, by at most 0.8 eV. The larger ones among them had had about 50 to 65 starts on PET-MAD, where later ones have 112."], "adsorption_energy_eV": {"reaction": "cyclo[CH2CH2CH2CH2CH2CH2CH2CH2](g) → cyclo[CH2CH2CH2CH2CH2CH2CH2CH2]*", "rev-vdW-DF2": -0.82, "r²SCAN+rVV10": -1.07, "optB88-vdW": -0.93, "RPBE": 0.54, "range": "1.61 eV, 192% of their mean size (0.25 eV without RPBE)", "signs": "differ, but only by RPBE's"}, "formation_energy_eV": {"reaction": "8 CH4(g) → cyclo[CH2CH2CH2CH2CH2CH2CH2CH2]* + 8 H2(g)", "rev-vdW-DF2": 4.65, "r²SCAN+rVV10": 5.12, "optB88-vdW": 4.53, "RPBE": 7.33, "range": "2.80 eV, 52% of their mean size (0.59 eV without RPBE)", "signs": "agree"}, "desorption": {"about": "Whole, by detailed balance with an ideal gas, assuming that every collision sticks with no barrier, on 15 sites a nm². It may react sooner. The adsorbate's atoms vibrate harmonically on a rigid slab, with imaginary modes and those under 50 cm⁻¹ raised to that, which understates the entropy of what is loosely bound.", "°C": [200, 300, 400], "rev-vdW-DF2_zero_point_change_on_adsorbing_eV": -0.08, "free_energy_of_adsorption_at_10_Pa_eV": {"rev-vdW-DF2": [0.38, 0.64, 0.89], "r²SCAN+rVV10": [0.13, 0.38, 0.64], "optB88-vdW": [0.26, 0.52, 0.77]}, "log10_rate_constant_per_s": {"rev-vdW-DF2": [7.9, 9.4, 10.5], "r²SCAN+rVV10": [5.2, 7.2, 8.6], "optB88-vdW": [6.7, 8.4, 9.6], "range": [2.7, 2.2, 1.9]}, "unbound_at_this_structure_or_too_weakly_bound_for_a_rate_in": ["RPBE"]}, "in_rev-vdW-DF2": {"bonded": "no bond to the slab", "bonds_to_the_slab_Å": "none, and the nearest contact is 2.21 Å", "own_bonds_Å": {"C1–C4": 1.54, "C4–C7": 1.54, "C7–C10": 1.53, "C10–C13": 1.53, "C13–C16": 1.54, "C16–C19": 1.54, "C1–C22": 1.53, "C19–C22": 1.53}, "bader_charge_e": 0.08, "bader_charges_e": {"C1": 0.03, "C4": 0.05, "C7": 0.04, "C10": 0.02, "C13": 0.05, "C16": 0.05, "C19": 0.03, "C22": 0.04}, "work_function_eV": {"clean": 5.75, "with_it": 4.85}, "largest_move_of_a_slab_atom_Å": 0.01, "wavenumbers_cm-1": "34 46 57 76 78 97 143 209 223 241 290 317 358 438 471 531 683 738 749 785 789 830 851 926 950 954 972 1026 1060 1078 1086 1106 1109 1149 1175 1183 1225 1236 1259 1264 1279 1292 1316 1323 1327 1340 1345 1348 1354 1363 1380 1401 1412 1422 1431 1458 2557 2581 2644 2840 2878 2894 2911 2923 2927 2937 2938 2942 2951 2956 2967 2974", "poses_and_their_eV_above_it_on_the_structures_mesh": [["no bond to the slab", 0.0], ["no bond to the slab", 0.04], ["no bond to the slab", 0.05]], "structure_Å": "C1 0.00 0.00 3.25; H2 -0.38 -0.23 2.21; H3 0.24 1.08 3.21; C4 -1.14 -0.24 4.26; H5 -1.62 0.72 4.48; H6 -0.70 -0.58 5.21; C7 -2.24 -1.21 3.81; H8 -2.90 -1.43 4.68; H9 -2.88 -0.68 3.08; C10 -1.83 -2.53 3.17; H11 -1.32 -2.30 2.19; H12 -2.75 -3.06 2.87; C13 -0.95 -3.52 3.94; H14 -1.52 -3.88 4.81; H15 -0.82 -4.40 3.28; C16 0.43 -3.04 4.40; H17 0.34 -2.42 5.30; H18 0.99 -3.94 4.72; C19 1.28 -2.29 3.35; H20 2.32 -2.65 3.38; H21 0.92 -2.57 2.32; C22 1.30 -0.77 3.47; H23 2.05 -0.38 2.74; H24 1.70 -0.50 4.47"}, "run_times": ["a search for a fragment's poses with the learned potential PET-MAD (120 atoms): 595 s on 16 vCPUs (AMD EPYC).", "relaxations with a learned potential, and not DFT (120 atoms): 28 s on one shared H100.", "rev-vdW-DF2 relaxation of a slab, 5 runs (96 to 120 atoms): 58 to 338 s each on 16 vCPUs (AMD EPYC).", "rev-vdW-DF2 single point on a slab, with a search for lower electronic states, 3 runs (96 to 120 atoms): 37 to 548 s each on 16 vCPUs (AMD EPYC).", "r²SCAN+rVV10 single point on a slab, with a search for lower electronic states, 2 runs (96 to 120 atoms): 242 to 276 s each on 16 vCPUs (AMD EPYC).", "optB88-vdW single point on a slab, with a search for lower electronic states, 2 runs (96 to 120 atoms): 70 to 82 s each on 16 vCPUs (AMD EPYC).", "RPBE single point on a slab, with a search for lower electronic states, 2 runs (96 to 120 atoms): 52 to 59 s each on 16 vCPUs (AMD EPYC).", "rev-vdW-DF2 force constants of an adsorbate by finite differences in the DFT code, 4 runs (120 atoms): 825 to 1,292 s each on 16 vCPUs (AMD EPYC)."]}